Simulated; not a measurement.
{"step": "Ir(acac)2* + O* → Ir(acac)* + CH3C(O)2CHC(CH3)O*", "abbreviations": {"acac": "acetylacetonate, C5H7O2"}, "face": "Ir(111)", "about": "Part of a network of reactions for the thermal atomic layer deposition of Ir on itself. The slab was cut from the crystal at rev-vdW-DF2's lattice (a = 3.859 Å), and is 11.1 Å thick, with its lowest 67% of atoms held. In rev-vdW-DF2's tests of this slab with Cl, CO and an adatom, a finer k-mesh than the energies' moved an energy of adsorption by up to 0.02 eV (1.0%), a wider cell (where the site was the same) by 0.05 eV (2.3%), and more held layers by 0.06 eV (2.9%), where the percentages are of those energies' mean size.", "method": "Plane-wave PAW DFT in our DFT code. rev-vdW-DF2 made the structures and vibrations, from starts that learned potentials proposed, and r²SCAN+rVV10, optB88-vdW and RPBE are single points on those structures. optB88-vdW is close kin to rev-vdW-DF2, so their agreement shows little, and RPBE has no dispersion, so it binds large fragments too weakly. A star marks what is adsorbed. Each fragment is alone in its cell on a clean face, where a film that grows is crowded and rough. Energies are electronic, with no zero-point energy unless they say so. The slab is Ir150, with its lowest 100 atoms held, in a cell of 1.61 nm² by 30 Å, with a dipole correction. Its k-mesh is 2×2 shifted for structures and 3×3 shifted for energies, which are extrapolated from a Gaussian smearing of 0.2 eV. Each energy had a search for lower electronic states. rev-vdW-DF2's also tested for a magnet, and the other methods have spin only where it found one. Wavenumbers are with the slab held still, so by the reduced mass the stretch of a bond to one of its atoms is too low, by up to about half where that atom is much the lighter. Reactants and products are each at their lowest found, and apart, from runs that aren't among those timed here. Atoms count as bonded within 1.22 times the sum of their covalent radii plus 0.1 Å, and hollows of different stacking aren't told apart.", "search": "The learned potential PET-MAD began 64 scans, and refined the lowest. Another learned potential climbed from 32 copies of the lowest tops. DFT tried 2 of the lowest paths, and a lower one may exist. Moves between sites and conformers are taken to be faster than the step. One calculator jumped between all these structures, which is the likely cause of any warning on its trajectory's energy.", "known_errors": ["Against 15 barriers of small molecules on Ru, Rh, Ir and NiAl, derived from measurements (three are those of functionals that match molecular beams, one of them RPBE), the mean absolute error was 0.41 eV (46% of the mean size) in rev-vdW-DF2, 0.50 (55%) in r²SCAN+rVV10, 0.35 (39%) in optB88-vdW and 0.16 (18%) in RPBE. On average rev-vdW-DF2 put the 7 from the gas 0.56 eV (77%) too low, the 5 splittings on the surface 0.29 eV (31%) too low and the 3 recombinations 0.28 eV (22%) too high. In rev-vdW-DF2, 29 differences between them of over 0.2 eV (0.87 on average) were 58% off, and 86% had the right sign. So rev-vdW-DF2 missed our pass mark (0.2 eV and 25%, with differences under 50% off and 85% right in sign). RPBE met it. Trends between faces are barely tested. No measured case had a halogen, a precursor or a large ligand, or was on Mo or a silicide.", "In all 26 whole reactions that were checked against tabulated enthalpies (of metal halides, carbonyls and RuO₄), all four methods put the way from the gaseous precursor to the film too far uphill, by a mean 1.6 to 1.9 eV a molecule (47% to 57% of the mean size). Their spread doesn't show this error, and how it's shared among the steps is unknown.", "A random 162 steps were searched again on PET-MAD alone, about three times as hard and from another seed. In rev-vdW-DF2 its top was over 0.1 eV lower (about 14% of a typical barrier) in 24, and that much higher in 11. Only 10 of the lower ones were converged saddles that lead to the products, and those were at most 0.5 eV lower.", "As a test of the program alone, VASP made r²SCAN+rVV10 single points on the same structures for 1099 steps of smaller fragments without spin. Its barriers differed from our DFT code's by a mean 0.004 eV (0.6% of their mean size), and by at most 0.03."], "outcome": "The top is a saddle that was converged on DFT's forces, with a negative curvature along its mode. DFT relaxations from its two sides gave the structures before and after it. Those could stop at 0.05 eV/Å, so either may be a shelf and no true minimum. It's the highest point of a path of several stages, not all of which DFT followed.", "reaction_energy_eV": {"rev-vdW-DF2": -0.01, "r²SCAN+rVV10": 0.0, "optB88-vdW": 0.17, "RPBE": -0.33, "range": "0.50 eV, 392% of their mean size (0.18 eV without RPBE)", "signs": "differ, but only by RPBE's"}, "in_rev-vdW-DF2": {"apart": {"Ir(acac)2*": "Ir to 1 Ir; C to 1 Ir (×2)", "O*": "O to 3 Ir", "Ir(acac)*": "Ir to 3 Ir; C to 1 Ir; O to 1 Ir", "CH3C(O)2CHC(CH3)O*": "O to 1 Ir (×3); C to 1 Ir"}, "along_the_path": {"before": {"eV_against_the_top_on_the_structures_mesh": -1.08, "parting_Ir1–O21_Å": 2.11, "forming_C24–O30_Å": 3.26, "bonded": "Ir to 3 Ir; C to 1 Ir (×3); O to 2 Ir; O to 3 Ir"}, "top": {"eV_against_the_top_on_the_structures_mesh": 0.0, "parting_Ir1–O21_Å": 2.15, "forming_C24–O30_Å": 1.94, "bonded": "Ir to 3 Ir; C to 1 Ir (×3); O to 2 Ir (×2); O to 1 Ir"}, "after": {"eV_against_the_top_on_the_structures_mesh": -0.72, "parting_Ir1–O21_Å": 2.22, "forming_C24–O30_Å": 1.38, "bonded": "Ir to 3 Ir; C to 1 Ir (×3); O to 2 Ir; O to 1 Ir (×2)"}}, "at_the_top": {"bonds_to_the_slab_Å": {"Ir1–Ir(s)": [2.44, 2.54, 2.58], "C6–Ir(s)": [2.11], "O7–Ir(s)": [2.21, 2.28], "C8–Ir(s)": [2.24], "C22–Ir(s)": [2.19], "O29–Ir(s)": [2.22], "O30–Ir(s)": [2.03, 2.09]}, "own_bonds_Å": {"C2–C6": 1.51, "C6–O7": 1.42, "C6–C8": 1.52, "C8–C10": 1.47, "C10–C11": 1.51, "Ir1–O15": 2.1, "C10–O15": 1.27, "C16–C20": 1.51, "Ir1–O21": 2.15, "C20–O21": 1.27, "C20–C22": 1.5, "C22–C24": 1.49, "C24–C25": 1.5, "C24–O29": 1.29}, "bader_charge_e": -1.19, "bader_charges_e": {"Ir1": 0.6, "C2": 0.03, "C6": 0.38, "O7": -0.9, "C8": -0.11, "C10": 0.79, "C11": 0.01, "O15": -1.08, "C16": 0.01, "C20": 0.79, "O21": -1.08, "C22": -0.11, "C24": 0.84, "C25": 0.04, "O29": -1.04, "O30": -0.78}, "work_function_eV": {"clean": 5.75, "with_it": 4.51}, "d_band_centre_of_the_bonded_atoms_when_clean_eV": -2.13, "largest_move_of_a_slab_atom_Å": 0.22, "wavenumbers_cm-1": "230i 60 82 88 99 109 118 123 131 136 141 150 157 181 183 184 188 203 213 218 230 245 260 279 292 318 354 375 377 434 435 454 511 514 525 543 601 612 651 658 758 797 813 872 906 927 947 962 974 982 997 1000 1002 1012 1066 1119 1131 1152 1170 1268 1315 1330 1335 1337 1341 1342 1387 1394 1411 1412 1415 1417 1418 1422 1432 1439 2909 2916 2935 2942 2981 2984 2987 2992 3004 3017 3021 3041 3043 3053", "structure_Å": "Ir1 0.00 0.00 1.99; C2 2.48 3.81 3.09; H3 1.80 4.63 2.85; H4 3.50 4.22 3.20; H5 2.17 3.36 4.05; C6 2.45 2.76 2.00; O7 1.12 2.34 1.74; C8 3.39 1.58 2.20; H9 4.35 1.93 2.61; C10 2.96 0.37 2.92; C11 4.03 -0.47 3.58; H12 5.04 -0.14 3.28; H13 3.90 -1.52 3.30; H14 3.92 -0.40 4.67; O15 1.78 -0.05 3.10; C16 -3.92 -1.54 3.35; H17 -3.42 -2.51 3.28; H18 -4.89 -1.58 2.82; H19 -4.11 -1.31 4.41; C20 -3.04 -0.45 2.79; O21 -1.80 -0.58 3.02; C22 -3.73 0.77 2.25; H23 -4.76 0.79 2.64; C24 -2.95 1.99 2.62; C25 -3.15 2.62 3.97; H26 -2.64 3.59 4.00; H27 -2.70 1.96 4.73; H28 -4.21 2.75 4.19; O29 -1.76 2.08 2.13; O30 -3.90 3.37 1.61; Ir(s) 0.08 -1.48 0.05; Ir(s) -1.38 1.10 0.17; Ir(s) 1.38 0.97 0.03; Ir(s) 2.86 3.41 0.03; Ir(s) 0.09 3.42 0.02; Ir(s) 4.11 1.00 0.16; Ir(s) -4.05 0.87 0.09; Ir(s) -2.70 3.45 -0.03; Ir(s) -5.37 3.37 0.12"}}, "notes": ["Whatever has over nine atoms other than H is in a wider cell than the rest. Each energy is taken against its own cell's clean slab."], "run_times": ["a search for a fragment's poses with the learned potential PET-MAD (179 atoms): 831 s on 16 vCPUs (AMD EPYC).", "a search for a step's saddles with the learned potential PET-MAD (180 atoms): 10,153 s on 16 vCPUs (AMD EPYC).", "rev-vdW-DF2 search for a saddle and its ends in our DFT code, with the learned potential PET-MAD choosing the steps (180 atoms): 4,999 s on 16 vCPUs (AMD EPYC).", "rev-vdW-DF2 relaxation of a slab in our DFT code (150 atoms): 177 s on 16 vCPUs (AMD EPYC).", "a run of our DFT code that needed more memory, 2 runs (150 to 180 atoms): 260 to 392 s each on 16 vCPUs (AMD EPYC).", "rev-vdW-DF2 single point on a slab in our DFT code, with a search for lower electronic states, 2 runs (150 to 180 atoms): 962 to 1,314 s each on 32 vCPUs (AMD EPYC).", "r²SCAN+rVV10 single point on a slab in our DFT code, with a search for lower electronic states, 2 runs (150 to 180 atoms): 475 to 1,035 s each on 16 vCPUs (AMD EPYC).", "optB88-vdW single point on a slab in our DFT code, with a search for lower electronic states, 2 runs (150 to 180 atoms): 189 to 367 s each on 16 vCPUs (AMD EPYC).", "RPBE single point on a slab in our DFT code, with a search for lower electronic states, 2 runs (150 to 180 atoms): 123 to 377 s each on 16 vCPUs (AMD EPYC).", "rev-vdW-DF2 single point on a slab in our DFT code, with a search for lower electronic states (150 atoms): 111 s on 16 vCPUs (AMD EPYC).", "searches for saddles and their ends with a learned potential, and not DFT (180 atoms): 16 s on one shared H100.", "rev-vdW-DF2 force constants of an adsorbate by finite differences in our DFT code, 5 runs (180 atoms): 2,792 to 3,151 s each on 16 vCPUs (AMD EPYC)."]}